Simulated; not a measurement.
{"formula": "LiAlO2", "space_group": "I4_1/amd", "property": "orbital make-up of the electronic states", "method": {"name": "r²SCAN, with Löwdin's projections of the states", "program": "our DFT code", "known_error": "In our tests on 61 crystals, our DFT code and VASP agreed within 0.05 eV on a centre and 1 point on a share nine times in ten, but another choice of orbitals often changes a share by 10 to 60% of itself, and typically moves a centre by 0.1 eV, or by 0.3 for an early metal's d and 0.7 for a metal's p."}, "notes": ["Our DFT code projects the states on free atoms' orbitals, made orthogonal by Löwdin's method, and our own script averages over energy, so counts and shares are approximate.", "A shell's centre is the mean energy of the middle 80% of its filled states, over all its element's atoms, and its marks are the means around their 10% and 90% points. Its count includes its share of the bonds, so a formally empty shell has one too.", "What a shell has below the lowest energy that is counted, as in the 2s bands of N, O and F, is left out, so its count can be short.", "Energies are from the valence-band top, and states are counted down to −12 eV. A shell may have gaps between its marks, so its centre is a mean and needn't be a level. Weight in a distant band can pull a mark far out, and the centre too.", "The shares of the highest filled and the lowest empty state are means over any states that are degenerate with them. Those within 0.3 eV can differ, since a flatter band nearby can outweigh that state.", "The remaining notes are on the crystal's structure and ground state.", "The gap in r²SCAN is typically 20 to 30% too narrow, by our tests."], "caution": "Some of these results are doubtful; see the notes after them.", "values": {"filled_shells": {"Al 3p": {"electrons_per_atom": 0.7, "centre_eV": -3.86, "lower_mark_eV": -5.5, "upper_mark_eV": -1.7}, "O 2p": {"electrons_per_atom": 5.3, "centre_eV": -2.37, "lower_mark_eV": -5.2, "upper_mark_eV": -0.6}}, "shares_within_0.3_eV_of_the_valence_band_top_percent": {"O 2p": 98, "Al 3p": 1, "the rest": 1}, "shares_within_0.3_eV_of_the_conduction_band_bottom_percent": {"O 2p": 3, "Al 3p": 1, "the rest": 96}, "shares_of_the_highest_filled_state_percent": {"O 2p": 99, "the rest": 1}, "shares_of_the_lowest_empty_state_percent": {"O 2p": 1, "the rest": 99}}, "structure": {"origin_choice": 2, "cell": {"a": 3.866, "c": 8.303}, "sites": [["Li", "4a", 0, 0.75, 0.125], ["Al", "4b", 0, 0.25, 0.375], ["O", "8e", 0, 0.25, 0.1488]], "relaxed_in": "r²SCAN", "starting_structure": "a calculated one from the Open Quantum Materials Database"}, "ground_state": {"method": "r²SCAN", "program": "our DFT code", "energy_above_hull_meV_per_atom": 32, "magnetic_order": "none"}, "notes_on_the_results": {"notes": ["The rest of the states lies in shells that aren't named, such as most elements' outer s, or in no orbital, as between the atoms. At the conduction-band bottom it is so large that the named shells are a poor description. Most metals' empty p shells aren't projected on, so their neighbours' counts and shares take in part of that weight.", "The remaining notes are on the crystal's structure and ground state.", "The crystal lies 32 meV per atom above another structure of this formula, a measured one (COD 9009880) in space group R-3m."]}, "run_times": {"this_property": ["Our DFT code, r²SCAN single point with density of states (8 atoms, 7×7×7 k-mesh, 16×16×16 k-mesh for the density of states): 13 s on 4 vCPUs (AMD EPYC)."]}}